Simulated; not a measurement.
{"formula": "Ca2ScVO6", "space_group": "P2_1/c", "property": "phonon spectrum", "method": {"name": "harmonic phonons by finite displacements in r²SCAN", "program": "The DFT code for the forces and phonopy 4.13 for the interpolation, with our own scripts for the force constants and sums", "known_error": "In our tests of r²SCAN on insulators without moments, the highest optical frequency at Γ, without any longitudinal shift, was typically 1.3% from the measured one (91 crystals) and the entropy at 298 K 1.2% (62), with nine in ten within about 6 and 4%, but one soft polar mode was 30% too low."}, "notes": ["The force constants are from frozen waves at 8 distinct wavevectors, on a superlattice that is at least 10 Å across.", "The LO–TO splitting is from Born charges and ε∞ found by perturbation theory with r²SCAN.", "The sums over the modes are given whether or not the crystal survives to each temperature, and leave out anharmonicity and thermal expansion.", "An instability between the calculated wavevectors could be missed, as could a weak one to a uniform strain.", "The Debye temperature is that of a Debye spectrum with the same mean frequency, and can lie far from the usual one, which rests on the sound waves.", "The dispersion's lines are in the reciprocal axes of the conventional cell, and run from Γ up to the wave that doubles the primitive cell. A point with * is interpolated, which is least sure for the lowest branches, and can make a real mode imaginary. At ζ = 0 the longitudinal modes have their shift for that direction.", "Wavevectors q are in the reciprocal axes of the conventional cell.", "The remaining notes are on the crystal's structure and ground state.", "In our tests on thirteen oxides of pentavalent V, the gap in r²SCAN was from 13% narrower than the measured one to 30% wider, and more often wider."], "structure": {"cell": {"a": 5.381, "b": 5.513, "c": 9.353, "beta": 124.89}, "sites": [["Ca", "4e", 0.2607, 0.0487, 0.7495], ["Sc", "2a", 0, 0, 0], ["V", "2d", 0.5, 0, 0.5], ["O", "4e", 0.1796, 0.024, 0.2638], ["O", "4e", 0.2626, 0.6943, 0.0427], ["O", "4e", 0.3545, 0.2199, 0.0462]], "relaxed_in": "r²SCAN", "starting_structure": "a calculated one from the Alexandria database"}, "values": {"has_imaginary_modes": false, "highest_frequency_cm-1": 789, "optical_frequencies_at_gamma_cm-1": [77, 93, 112, 125, 139, 140, 154, 155, 171, 176, 178, 179, 194, 195, 198, 206, 212, 213, 222, 231, 237, 251, 264, 266, 275, 286, 292, 303, 313, 320, 320, 343, 374, 396, 400, 403, 408, 413, 463, 465, 467, 467, 479, 483, 485, 485, 494, 500, 506, 511, 522, 527, 539, 560, 704, 766, 789], "frequencies_at_zone_boundary_cm-1": {"q = (1/2, 1/2, 1/2)": [66, 66, 85, 85, 122, 122, 130, 130, 143, 143, 157, 157, 165, 165, 187, 187, 198, 198, 220, 220, 248, 248, 254, 254, 267, 267, 274, 274, 307, 307, 317, 317, 322, 322, 367, 367, 399, 399, 418, 418, 457, 457, 472, 472, 482, 482, 494, 494, 502, 502, 513, 513, 517, 517, 558, 558, 699, 699, 768, 768], "q = (0, 0, 1/2)": [80, 80, 94, 94, 116, 116, 131, 131, 167, 167, 174, 174, 188, 188, 196, 196, 201, 201, 206, 206, 234, 234, 245, 245, 267, 267, 277, 277, 300, 300, 322, 322, 329, 329, 347, 347, 402, 402, 410, 410, 462, 462, 466, 466, 479, 479, 489, 489, 494, 494, 507, 507, 513, 513, 531, 531, 739, 739, 779, 779], "q = (1/2, 1/2, 0)": [99, 99, 110, 110, 119, 119, 135, 135, 143, 143, 161, 161, 172, 172, 176, 176, 225, 225, 238, 238, 249, 249, 254, 254, 279, 279, 301, 301, 309, 309, 320, 320, 353, 353, 373, 373, 400, 400, 408, 408, 428, 428, 436, 436, 478, 478, 497, 497, 509, 509, 515, 515, 534, 534, 541, 541, 722, 722, 767, 767], "q = (1/2, 0, 0)": [100, 103, 106, 119, 124, 131, 131, 146, 149, 158, 161, 184, 198, 199, 205, 211, 225, 241, 243, 243, 250, 262, 268, 282, 286, 291, 300, 301, 305, 323, 328, 335, 338, 348, 353, 354, 362, 373, 377, 391, 400, 426, 434, 442, 481, 485, 493, 495, 504, 512, 515, 517, 517, 522, 528, 529, 756, 758, 775, 779], "q = (1/2, 0, 1/2)": [105, 105, 118, 118, 122, 122, 138, 138, 152, 152, 170, 170, 194, 194, 207, 207, 218, 218, 232, 232, 250, 250, 264, 264, 274, 274, 294, 294, 314, 314, 322, 322, 337, 337, 354, 354, 376, 376, 406, 406, 432, 432, 441, 441, 479, 479, 493, 493, 506, 506, 516, 516, 527, 527, 533, 533, 740, 740, 776, 776], "q = (0, 1/2, 0)": [110, 110, 113, 113, 122, 122, 145, 145, 158, 158, 175, 175, 178, 178, 220, 220, 223, 223, 231, 231, 249, 249, 256, 256, 294, 294, 298, 298, 309, 309, 332, 332, 339, 339, 349, 349, 366, 366, 411, 411, 433, 433, 448, 448, 490, 490, 495, 495, 505, 505, 514, 514, 521, 521, 527, 527, 742, 742, 774, 774], "q = (0, 1/2, 1/2)": [113, 113, 113, 113, 135, 135, 137, 137, 149, 149, 166, 166, 213, 213, 215, 215, 225, 225, 248, 248, 264, 264, 283, 283, 294, 294, 306, 306, 316, 316, 321, 321, 339, 339, 341, 341, 374, 374, 385, 385, 420, 420, 444, 444, 495, 495, 498, 498, 504, 504, 511, 511, 512, 512, 524, 524, 760, 760, 776, 776]}, "dispersion_cm-1": {"(ζ, 0, 0)": {"ζ = 0": [0, 0, 0, 89, 93, 112, 132, 140, 154, 155, 166, 171, 176, 179, 182, 195, 198, 206, 212, 213, 222, 231, 237, 251, 259, 266, 275, 286, 291, 303, 313, 317, 320, 343, 365, 391, 396, 402, 403, 408, 463, 465, 467, 467, 479, 483, 485, 485, 492, 494, 500, 506, 511, 522, 533, 560, 704, 749, 766, 789], "ζ = 1/4*": [70, 85, 105, 108, 124, 130, 140, 141, 147, 154, 168, 179, 191, 197, 199, 201, 211, 220, 222, 226, 235, 245, 247, 254, 268, 273, 289, 291, 303, 309, 315, 328, 331, 339, 360, 363, 384, 384, 390, 408, 444, 444, 452, 454, 481, 481, 484, 486, 499, 508, 511, 514, 517, 523, 531, 540, 728, 750, 771, 787], "ζ = 1/2": [100, 103, 106, 119, 124, 131, 131, 146, 149, 158, 161, 184, 198, 199, 205, 211, 225, 241, 243, 243, 250, 262, 268, 282, 286, 291, 300, 301, 305, 323, 328, 335, 338, 348, 353, 354, 362, 373, 377, 391, 400, 426, 434, 442, 481, 485, 493, 495, 504, 512, 515, 517, 517, 522, 528, 529, 756, 758, 775, 779]}, "(0, ζ, 0)": {"ζ = 0": [0, 0, 0, 77, 96, 125, 128, 139, 149, 155, 171, 176, 178, 179, 194, 195, 198, 206, 209, 213, 222, 226, 237, 251, 262, 264, 275, 284, 291, 292, 313, 320, 320, 343, 374, 396, 399, 400, 408, 413, 463, 465, 465, 467, 477, 479, 483, 485, 489, 494, 500, 506, 512, 527, 539, 560, 704, 742, 766, 789], "ζ = 1/4*": [69, 73, 100, 115, 119, 138, 139, 143, 158, 160, 167, 174, 178, 182, 193, 198, 206, 214, 216, 223, 238, 244, 245, 262, 263, 275, 283, 299, 302, 303, 310, 315, 334, 343, 359, 376, 377, 393, 412, 427, 437, 442, 460, 467, 482, 485, 486, 488, 492, 498, 507, 515, 515, 524, 534, 549, 717, 744, 766, 788], "ζ = 1/2": [110, 110, 113, 113, 122, 122, 145, 145, 158, 158, 175, 175, 178, 178, 220, 220, 223, 223, 231, 231, 249, 249, 256, 256, 294, 294, 298, 298, 309, 309, 332, 332, 339, 339, 349, 349, 366, 366, 411, 411, 433, 433, 448, 448, 490, 490, 495, 495, 505, 505, 514, 514, 521, 521, 527, 527, 742, 742, 774, 774]}, "(0, 0, ζ)": {"ζ = 0": [0, 0, 0, 79, 93, 112, 135, 140, 154, 155, 171, 171, 176, 178, 179, 195, 198, 206, 212, 213, 222, 231, 237, 251, 259, 266, 275, 286, 292, 303, 313, 319, 320, 343, 371, 383, 396, 403, 408, 412, 463, 465, 467, 467, 474, 483, 483, 485, 485, 494, 500, 506, 511, 522, 539, 560, 704, 752, 766, 789], "ζ = 1/4*": [49, 53, 89, 94, 95, 116, 126, 140, 142, 163, 174, 182, 185, 187, 191, 193, 201, 210, 211, 212, 218, 228, 241, 244, 259, 268, 270, 288, 290, 301, 306, 324, 325, 342, 363, 374, 398, 405, 406, 408, 461, 464, 467, 470, 474, 483, 483, 486, 492, 496, 497, 505, 513, 520, 536, 545, 717, 750, 770, 787], "ζ = 1/2": [80, 80, 94, 94, 116, 116, 131, 131, 167, 167, 174, 174, 188, 188, 196, 196, 201, 201, 206, 206, 234, 234, 245, 245, 267, 267, 277, 277, 300, 300, 322, 322, 329, 329, 347, 347, 402, 402, 410, 410, 462, 462, 466, 466, 479, 479, 489, 489, 494, 494, 507, 507, 513, 513, 531, 531, 739, 739, 779, 779]}}, "density_of_states": {"bin_width_cm-1": 40, "percent_of_modes": [0, 1, 7, 9, 8, 10, 9, 9, 7, 5, 6, 5, 14, 5, 0, 0, 0, 1, 3, 3]}, "mean_frequency_cm-1": 342, "mean_frequency_by_element_cm-1": {"Ca": 201, "Sc": 287, "V": 296, "O": 405}, "debye_temperature_of_the_mean_frequency_K": 655, "widest_gap_cm-1": 139, "branch_groups": [{"branches": 56, "range_cm-1": [0, 560], "kinetic_energy_percent": {"O": 58, "Ca": 21, "Sc": 11, "V": 10}}, {"branches": 4, "range_cm-1": [699, 789], "kinetic_energy_percent": {"O": 92}}], "zero_point_energy_meV_per_atom": 63.5, "vibrational_free_energy_meV_per_atom": {"50 K": 63, "100 K": 62, "200 K": 54, "298 K": 38, "600 K": -48, "1000 K": -217}, "vibrational_entropy_J_per_K_mol_atoms": {"50 K": 0.8, "100 K": 4.0, "200 K": 12.0, "298 K": 19.1, "600 K": 34.3, "1000 K": 46.5}, "isochoric_heat_capacity_J_per_K_mol_atoms": {"50 K": 2.2, "100 K": 7.6, "200 K": 15.6, "298 K": 19.6, "600 K": 23.3, "1000 K": 24.3}, "isochoric_specific_heat_at_298_K_J_per_g_K": 0.719, "mean_on_site_force_constant_N_per_m": {"Ca": 117, "Sc": 263, "V": 342, "O": 182}, "rms_displacement_along_one_axis_at_298_K_Å": {"Ca": 0.088, "Sc": 0.067, "V": 0.07, "O": 0.081}, "rms_displacement_along_one_axis_at_0_K_Å": {"Ca": 0.05, "Sc": 0.041, "V": 0.04, "O": 0.057}, "rms_displacement_by_axis_at_298_K_Å": {"Ca": {"a": 0.088, "b": 0.086, "c": 0.09}, "Sc": {"a": 0.068, "b": 0.067, "c": 0.068}, "V": {"a": 0.071, "b": 0.072, "c": 0.07}, "O": {"a": 0.08, "b": 0.081, "c": 0.081}}}, "ground_state": {"method": "r²SCAN", "program": "dft", "energy_above_hull_meV_per_atom": 59, "magnetic_order": "none"}, "notes_on_the_results": {"notes": ["The optical frequencies at Γ are without the shift of the longitudinal modes, which takes none above the highest.", "The zone's boundary is listed only where a wave doubles the cell. The softest mode there has 48% of its kinetic energy on Ca, 33% on V and 13% on O."]}, "run_times": {"this_property": ["r²SCAN single point, 145 runs: from 6 s (20 atoms, 128 k-points) to 1.7 min (40 atoms, 4×4×4 k-mesh) on 16 vCPUs, summing to 83 min.", "r²SCAN DFPT permittivity and Born charges with their ground state (20 atoms, 72 k-points, further k-points of its own for the field's response): 21 s on 16 vCPUs (Intel Xeon).", "phonopy, phonon spectrum and thermal properties from given force constants (20 atoms): 6 s on 4 vCPUs (AMD EPYC).", "phonopy, phonon density of states from given force constants (20 atoms): 3 s on 4 vCPUs (AMD EPYC).", "phonopy, phonon dispersion from given force constants (20 atoms): 1 s on 4 vCPUs (AMD EPYC).", "Together these used 22 vCPU-hours."]}}